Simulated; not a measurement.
{"formula": "Fe2P", "space_group": "Amm2", "property": "the elastic constants, and the bulk, shear and Young's moduli", "method": {"name": "small strains, starting from the crystal as relaxed in PBE+U (U = 3.5 eV on Fe)", "program": "our DFT code", "run_in": "PBE+U", "as_run": ["Our DFT code strained the relaxed crystal, in PBE+U."], "by_quantity": ["elastic constant C₁₁, elastic constant C₁₂, elastic constant C₁₃, elastic constant C₃₃, elastic constant C₄₄, elastic constant C₆₆: PBE+U; in the listed cell's axes, as a mean over any domains of the calculated Amm2 structure"], "in_general": "The cell is strained slightly along each independent direction, its atoms are relaxed, and the elastic constants are read from the stresses, in the ground state's own method and magnetic order. The moduli are Hill's means for a dense polycrystal at 0 K. They say how a perfect crystal gives at first, and nothing of when it yields or breaks. Our DFT code, VASP or ABINIT gives the forces and stresses, and our own scripts fit the constants to them. Outside our DFT code they also relax the atoms, and they correct VASP's stress for its cutoff."}, "notes": ["Our DFT code strained the relaxed crystal, in PBE+U."], "values": {"bulk_modulus_in_GPa": 80, "shear_modulus_in_GPa": 53, "Young's_modulus_in_GPa": 130}, "structure": {"cell": {"a": 3.547, "b": 10.901, "c": 6.25}, "sites": [["Fe", "2a", 0, 0, 0], ["Fe", "2b", 0.5, 0, 0.3238], ["Fe", "4d", 0, 0.1938, 0.3617], ["Fe", "4e", 0.5, 0.134, 0.7126], ["P", "2a", 0, 0, 0.5934], ["P", "4e", 0.5, 0.1655, 0.0813]], "relaxed_in": "PBE+U (U = 3.5 eV on Fe)", "starting_structure": "a measured one from the Crystallography Open Database"}, "notes_on_the_results": {"notes": ["Elastic constants in GPa (atoms relaxed under strains of about 2%, x along a and y in the plane of a and b): C₁₁ = 135, C₁₂ = 45.3, C₁₃ = 52.5, C₂₂ = 160, C₂₃ = 29.6, C₃₃ = 169, C₄₄ = 50.9, C₅₅ = 54.2, C₆₆ = 48.8.", "A polycrystal, by Hill's mean: bulk modulus 79.8 GPa, shear modulus 52.7 GPa, Young's modulus 130 GPa, Poisson's ratio 0.23."]}, "run_times": {"this_calculation": ["Our DFT code, PBE+U relaxation in a fixed cell for the elastic constants, 2 runs (18 atoms, 1,020 k-points, spin-polarised, 5 steps): 7.1 to 18 min each on 32 vCPUs.", "Our DFT code, PBE+U relaxation in a fixed cell for the elastic constants, 5 runs (18 atoms, 1,020 k-points, spin-polarised): from 10 min (3 steps) to 47 min (4 steps) on 16 vCPUs, summing to 2.4 h.", "Together these used 52 vCPU-hours."]}}